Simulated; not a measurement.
{"formula": "CaZn(SO4)2", "space_group": "C2/m", "property": "electric field gradients and quadrupole couplings", "method": {"name": "r²SCAN", "program": "dft", "known_error": "In our tests on 74 crystals, 83 quadrupole couplings of various elements lay typically 10% from the measured ones, and within 25% four times in five, though small ones can be far off."}, "notes": ["The gradients are for atoms at rest. Vzz is the tensor's principal value of largest size. A coupling is the size of eQVzz/h, for the isotope's tabulated quadrupole moment Q (Stone, IAEA, INDC(NDS)-0833, 2021). A site's number counts its element's sites in the structure's order.", "The remaining notes are on the crystal's structure and ground state.", "The gap in r²SCAN is typically 20 to 30% too narrow, by our tests."], "caution": "Some of these results are doubtful; see the notes after them.", "structure": {"cell": {"a": 7.987, "b": 5.249, "c": 7.062, "beta": 92.79}, "sites": [["Ca", "2a", 0, 0, 0], ["Zn", "2c", 0, 0, 0.5], ["S", "4i", 0.3626, 0, 0.7288], ["O", "4i", 0.2468, 0, 0.5628], ["O", "4i", 0.2806, 0, 0.9106], ["O", "8j", 0.0287, 0.2682, 0.276]], "relaxed_in": "r²SCAN", "starting_structure": "a calculated one, made by putting other elements into a structure from the Materials Project or the Crystallography Open Database and relaxing it with the learned potential PET-OMat"}, "values": {"sites": {"Ca": {"Vzz_1e21_V_per_m2": -3.23, "asymmetry": 0.51, "isotope": "43Ca", "quadrupole_coupling_size_MHz": 3.19, "highest_NQR_line_MHz": 0.664}, "Zn": {"Vzz_1e21_V_per_m2": -3.89, "asymmetry": 0.05, "Vzz_axis": "towards a neighbouring O", "isotope": "67Zn", "quadrupole_coupling_size_MHz": 11.5, "highest_NQR_line_MHz": 3.44}, "S": {"Vzz_1e21_V_per_m2": 0.7, "asymmetry": 0.97, "isotope": "33S", "quadrupole_coupling_size_MHz": 1.17, "highest_NQR_line_MHz": 0.673}, "O1": {"Vzz_1e21_V_per_m2": 14.4, "asymmetry": 0.26, "isotope": "17O", "quadrupole_coupling_size_MHz": 8.91, "highest_NQR_line_MHz": 2.64}, "O2": {"Vzz_1e21_V_per_m2": 13.3, "asymmetry": 0.13, "isotope": "17O", "quadrupole_coupling_size_MHz": 8.24, "highest_NQR_line_MHz": 2.46}, "O3": {"Vzz_1e21_V_per_m2": 14.0, "asymmetry": 0.21, "isotope": "17O", "quadrupole_coupling_size_MHz": 8.69, "highest_NQR_line_MHz": 2.58}}}, "ground_state": {"method": "r²SCAN", "program": "dft", "energy_above_hull_meV_per_atom": 16, "magnetic_order": "none"}, "notes_on_the_results": {"notes": ["Where the asymmetry is near 1, Vzz's sign and axis say little."]}, "run_times": {"this_property": ["r²SCAN single point with electric field gradients (12 atoms, 288 k-points): 12 s on 4 vCPUs (AMD EPYC)."]}}